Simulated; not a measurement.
{"formula": "YOF", "space_group": "P4/nmm", "property": "shifts of the vibrations at Γ with pressure", "method": {"name": "harmonic modes at Γ, from force constants by perturbation theory in r²SCAN, in cells with 2% less and more volume, with the shape and atoms relaxed", "program": "The DFT code, with our own scripts for the modes and their slopes", "known_error": "In our tests on 14 insulators without moments, half of 62 measured slopes, all under 10 cm⁻¹ per GPa, were met within 0.4, and nine in ten within 1.1."}, "notes": ["A Grüneisen parameter is −d ln ν/d ln V, and a slope is that times the frequency over the bulk modulus, both at zero pressure and 0 K.", "In our tests, two codes' Grüneisen parameters differed by up to 0.15 for lines above 170 cm⁻¹, and mostly by up to 0.4 for those from 90 to 150, and none under 90 was compared. For a line near 90 cm⁻¹ that pressure softens fast, they were −5.9 and −4.4.", "Polar modes are taken at their transverse frequencies.", "The remaining notes are on the crystal's structure and ground state.", "A real form can lie above another if it is made at high pressure or temperature. DFT can also misrank two forms, as r²SCAN puts rutile above anatase, and hcp Co above bcc.", "The gap in r²SCAN is typically 20 to 30% too narrow, by our tests."], "values": {"highest_mode_slope_cm-1_per_GPa": 4.0, "highest_mode_gruneisen_parameter": 0.99, "least_gruneisen_parameter_of_modes_from_50_cm-1": 0.99, "modes": [{"frequency_cm-1": 135, "symmetry": "Eu", "allowed_in": "infrared", "gruneisen_parameter": 6.0, "slope_cm-1_per_GPa": 6.0, "kinetic_energy_and_motion": "F 85%"}, {"frequency_cm-1": 160, "symmetry": "B1g", "allowed_in": "Raman", "gruneisen_parameter": 4.6, "slope_cm-1_per_GPa": 5.4, "kinetic_energy_and_motion": "F 69%, O 31%"}, {"frequency_cm-1": 162, "symmetry": "Eg", "allowed_in": "Raman", "gruneisen_parameter": 1.8, "slope_cm-1_per_GPa": 2.2, "kinetic_energy_and_motion": "Y 99%"}, {"frequency_cm-1": 266, "symmetry": "A2u", "allowed_in": "infrared", "gruneisen_parameter": 2.82, "slope_cm-1_per_GPa": 5.5, "kinetic_energy_and_motion": "F 69%, Y 24%"}, {"frequency_cm-1": 291, "symmetry": "A1g", "allowed_in": "Raman", "gruneisen_parameter": 1.07, "slope_cm-1_per_GPa": 2.3, "kinetic_energy_and_motion": "Y 100%"}, {"frequency_cm-1": 306, "symmetry": "Eg", "allowed_in": "Raman", "gruneisen_parameter": 1.65, "slope_cm-1_per_GPa": 3.7, "kinetic_energy_and_motion": "F 100%"}, {"frequency_cm-1": 359, "symmetry": "Eu", "allowed_in": "infrared", "gruneisen_parameter": 1.78, "slope_cm-1_per_GPa": 4.7, "kinetic_energy_and_motion": "O 85%; stretches Y–O"}, {"frequency_cm-1": 423, "symmetry": "B1g", "allowed_in": "Raman", "gruneisen_parameter": 1.4, "slope_cm-1_per_GPa": 4.3, "kinetic_energy_and_motion": "O 69%, F 31%"}, {"frequency_cm-1": 539, "symmetry": "Eg", "allowed_in": "Raman", "gruneisen_parameter": 1.17, "slope_cm-1_per_GPa": 4.7, "kinetic_energy_and_motion": "O 99%; stretches Y–O"}, {"frequency_cm-1": 548, "symmetry": "A2u", "allowed_in": "infrared", "gruneisen_parameter": 0.99, "slope_cm-1_per_GPa": 4.0, "kinetic_energy_and_motion": "O 80%, F 16%; stretches Y–O"}], "bulk_modulus_GPa": 136, "percent_change_of_axes_for_1_percent_of_volume": {"a": 0.31, "c": 0.37}}, "structure": {"origin_choice": 2, "cell": {"a": 3.833, "c": 5.45}, "sites": [["Y", "2c", 0.25, 0.25, 0.2113], ["O", "2a", 0.75, 0.25, 0], ["F", "2b", 0.75, 0.25, 0.5]], "relaxed_in": "r²SCAN", "starting_structure": "a calculated one from the Materials Project"}, "ground_state": {"method": "r²SCAN", "program": "dft", "energy_above_hull_meV_per_atom": 17, "magnetic_order": "none"}, "notes_on_the_results": {"notes": ["A separate calculation of its harmonic spectrum, by frozen waves, found no imaginary mode at its own wavevectors.", "The remaining notes are on the crystal's structure and ground state.", "The crystal lies 17 meV per atom above another structure of this formula, a measured one (COD 2106385) in space group R-3m."]}, "run_times": {"this_property": ["r²SCAN relaxation in a fixed cell, 5 runs (6 atoms, 490 k-points): from 5 s to 9 s (both of those: 2 steps) on 4 vCPUs (AMD EPYC), summing to 34 s.", "r²SCAN DFPT Γ-point phonons with their ground state, 3 runs (6 atoms, 108 k-points): 13 to 14 s each on 4 vCPUs (AMD EPYC), summing to 41 s.", "Together these used 5.0 vCPU-minutes."]}}